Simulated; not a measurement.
{"formula": "ScIrAu2", "space_group": "P4/mmm", "property": "Bader charges", "method": {"name": "r²SCAN, with Bader's analysis of the density", "program": "our DFT code", "known_error": "In our tests on over 100 crystals, our DFT code's and VASP's mean charges of an element differed by 0.01 e in the median, and by about 0.3 e at most, in perchlorates, where our DFT code's match a calculation with all the electrons."}, "notes": ["A Bader charge is not an oxidation state: in a salt it's usually smaller, and in an alloy it also counts how the atoms share the space.", "Our own script averages the atoms' charges, and gives any maximum of the density on a bond between two like atoms of a non-metal or metalloid to those atoms.", "Electrons between the atoms, as in an electride, count as an atom's unless the density has a maximum there.", "The values leave out spin–orbit coupling."], "values": {"mean_charges_e": {"Sc": 1.7, "Ir": -0.68, "Au": -0.51}, "mean_basin_volumes_Å3": {"Sc": 9.6, "Ir": 19.6, "Au": 18.6}}, "structure": {"cell": {"a": 3.974, "c": 4.205}, "sites": [["Sc", "1a", 0, 0, 0], ["Ir", "1c", 0.5, 0.5, 0], ["Au", "2e", 0, 0.5, 0.5]], "relaxed_in": "r²SCAN", "starting_structure": "a calculated one from the Alexandria database"}, "ground_state": {"method": "r²SCAN", "program": "our DFT code", "energy_above_hull_meV_per_atom": 77, "magnetic_order": "none"}, "run_times": {"this_property": ["Our DFT code, r²SCAN single point with Bader charges (4 atoms, 3,136 k-points): 19 s on 4 vCPUs (AMD EPYC)."]}}